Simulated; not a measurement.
{"formula": "ZrMoFe4", "space_group": "F-43m", "property": "magnetic ground state among collinear orders", "method": {"name": "r²SCAN", "program": "dft", "known_error": "On metals of V to Ni other than oxides and halides in our tests, it told rightly whether a magnet has a net moment or is an antiferromagnet in 82 of 96, made strong magnets' net moments 14% too large on average, and gave moments to 13 of 22 that have no magnetic order. Its competing phases and elements may have used any of our builds. Put on one zero, their energies agreed within 0.13 meV per atom in nine of ten, but about one magnetic run in fifty ended in another state."}, "notes": ["The moments are spins alone, and a site's is that within a sphere whose radius is about 0.4 of its atom's shortest bond.", "The polarisation is averaged over about 0.1 eV.", "Moments that are too large can reverse the polarisation's sign, as they do in iron.", "r²SCAN puts the magnetic metals Cr, Fe and Co too low in energy beside many of their compounds, so one that has been made can seem unstable, most of all where that element is among its competing phases.", "In our tests r²SCAN made most magnetic metals' net moments too large, a few by over half. A weak moment can be several times too large, and even a large one may not be real."], "caution": "Some of these results are doubtful; see the notes after them.", "structure": {"cell": {"a": 6.951}, "sites": [["Zr", "4a", 0, 0, 0], ["Mo", "4c", 0.25, 0.25, 0.25], ["Fe", "16e", 0.6243, 0.6243, 0.6243]], "relaxed_in": "r²SCAN", "starting_structure": "a calculated one from the Alexandria database"}, "values": {"magnetic_order": "ferromagnetic", "kind_of_order_is_decided_in_this_method": true, "net_moment_μB_per_formula_unit": 9.74, "magnetisation_T": 1.35, "site_moments_μB": {"Zr": -0.32, "Mo": 0.4, "Fe": 2.61}, "spin_polarisation_at_fermi_level_percent": 37, "list_of_orders": [{"order": "parallel spins", "energy_meV_per_magnetic_atom": 0}, {"order": "spins opposed in half of the Fe–Fe pairs at 2.44 Å and none at 2.47 Å", "energy_meV_per_magnetic_atom": 27}, {"order": "spins opposed in none of the Fe–Fe pairs at 2.44 Å and half at 2.47 Å", "energy_meV_per_magnetic_atom": 85}, {"order": "spins opposed in 2/3 of the Fe–Fe pairs at 2.44 Å and none at 2.47 Å", "energy_meV_per_magnetic_atom": 99}]}, "ground_state": {"method": "r²SCAN", "program": "dft", "energy_above_hull_meV_per_atom": 130}, "notes_on_the_results": {"notes": ["By their coarse meshes of k-points, the list's energies can be several meV off.", "The opposed moments on Zr are too small to count in the order's name, and over 0.5 μB they would make it ferrimagnetic.", "This is the lowest state found from nine collinear starts. The list's distances and energies, per Fe, are from rougher runs with fewer k-points, on the structure relaxed from parallel spins. With the two compared states relaxed and with the full k-points, the best other state lies 22 meV per Fe higher. The list leaves out further states, from +161 up."]}}